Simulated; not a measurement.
{"material": "amorphous SiO₂/largely crystalline HfO₂ with an oxide layer of 50% La and 50% Zr", "family": "dipole layers between amorphous silica and largely crystalline hafnia", "design": {"dopant": "Zr", "codopant": "La", "share": 50}, "added_cations_1e14_per_cm2": {"La": 3.63, "Zr": 3.63}, "method": "Learned potentials made this structure. NEP89 quenched the two films, and PET-MAD relaxed them, and then, with every mass set to 25 u, melted the middle of the stack at 5000 K, held it at 3200 K for 4.5 ps, cooled it to 1400 K in 9 ps and then to 100 K, and relaxed it. r²SCAN at 500 eV (PAW, Γ point, dipole correction) then relaxed it for up to 12 steps, towards 0.12 eV/Å. Atoms tagged 0 stayed where the potentials put them, and those tagged 2 moved as one body. The undoped stacks' and crystalline oxides' values were calculated beforehand in the DFT code, with the same PAW files. A threshold shift is the vacuum step of a blank, which is the same stack with a layer of HfO₂, less this stack's.", "check_against_measurements": "This method missed its check: for six elements, differences between mean shifts were 0.32 V off, where 0.25 was allowed and predicting no change gives 0.44. That supports a large change's direction, and not its size. The other quantities are unchecked. No measured shift was compared for Zr.", "limits": "There is no silicon channel, gate metal or fixed charge, and the layer was put at the interface by hand. The potentials have no explicit long-range electrostatics. PET-MAD's energies favour large dipoles more than r²SCAN's do, so it probably exaggerates differences between layers. The slab's free faces can set its gap. The melt's height is fixed by an assumed volume for each oxide, which the added thickness mostly repeats.", "note": "This is one small glass. Its step scatters from glass to glass by 0.6 to 1.2 V, depending on the layer, so only the mean of many is a prediction. A state's shares are as the DFT code divides it among the atoms, and another division would give other shares.", "zero_of_the_shifts": "The blank only adds HfO₂ to HfO₂, which should shift nothing, yet its vacuum step lies 0.26 ± 0.05 V from that of the stack with no layer, for an unknown cause. So the zero of these shifts is unsure by about that much, and those from the blank were mostly more negative than the measured ones.", "threshold_shift_of_all_cells_V": {"mean": -0.437, "standard_error": 0.067, "cells": 128, "mean_from_the_stack_with_no_layer": -0.173}, "r2SCAN": {"vacuum_step_hafnia_less_silica_eV": -0.589, "slab_gap_eV": 4.318, "highest_filled_state_shares": {"Si": 0.0, "O": 0.95, "Hf": 0.05, "Zr": 0.0, "La": 0.0}, "lowest_empty_state_shares": {"Si": 0.06, "O": 0.49, "Hf": 0.02, "Zr": 0.16, "La": 0.27}, "threshold_shift_V": -1.504, "largest_force_left_eV_per_angstrom": 0.058, "dopants": {"La": {"effective_coordination_number": 4.82, "oxygen_bond_angstrom": 2.383, "share_of_its_oxygens_on_Si": 0.38, "share_of_its_oxygens_on_Hf": 0.31}, "Zr": {"effective_coordination_number": 4.86, "oxygen_bond_angstrom": 2.052, "share_of_its_oxygens_on_Si": 0.37, "share_of_its_oxygens_on_Hf": 0.42}}, "Si_O_Si_bridges": 43, "oxygens_on_one_Si": 10, "O_O_bonds": 0}, "structure_from_the_learned_potentials": {"cell_angstrom": [10.5, 10.5, 29.0], "elements": "Si O Si Si Si O O O O Si O O Si O O O O O Si O O Si O O Si Si O Si O Si O O O O Si O O Si O Si O O O Si Si O Si Si Si O Si O O O Si O O O O O O O O Si O O O O O Si O O O Hf Hf Hf Hf Hf Hf O Hf O Hf O O O O O Hf Hf O O O O Hf O O O Hf O O O O O Hf O O O O Hf Hf Hf Hf O O O O O O O O Hf O Hf O O O Hf O O O O Hf O O O O Hf O Hf O O Hf O O Zr Zr O O O O La O O O Zr La O O La La O O O O Zr", "tags": "1111011000111011111000110010011000100100011110010011110001100100001101111212212111112121222112222111121212112122121122111121122111221122222212221111111111111111111111", "positions_angstrom": [[8.823, 8.748, 11.588], [8.069, 10.187, 11.523], [8.355, 5.515, 15.364], [2.725, 7.958, 9.177], [8.864, 7.868, 6.192], [0.343, 3.956, 12.234], [1.745, 6.844, 13.158], [5.533, 2.681, 6.529], [7.373, 4.471, 5.889], [2.384, 2.802, 8.745], [5.232, 8.784, 12.252], [9.332, 4.005, 10.118], [4.788, 4.888, 11.498], [10.433, 10.126, 8.42], [3.466, 9.434, 9.277], [8.917, 1.27, 9.656], [9.032, 8.216, 10.059], [3.051, 1.54, 9.52], [7.844, 7.482, 9.232], [9.747, 3.645, 5.24], [7.304, 3.575, 8.333], [9.928, 2.061, 5.62], [5.632, 6.156, 12.117], [8.617, 6.384, 16.744], [4.35, 5.27, 8.649], [6.373, 3.944, 7.04], [2.355, 7.758, 10.759], [0.784, 9.171, 7.408], [3.167, 4.187, 8.53], [2.001, 6.399, 11.629], [0.908, 5.736, 10.6], [6.188, 0.344, 5.51], [8.029, 0.079, 7.356], [1.421, 7.861, 8.094], [0.341, 4.207, 10.671], [2.064, 2.247, 7.282], [4.922, 0.519, 7.863], [5.724, 1.85, 11.704], [10.311, 8.581, 6.271], [8.949, 4.845, 6.022], [3.718, 6.763, 8.729], [6.405, 7.862, 9.99], [10.164, 8.795, 12.448], [8.501, 4.54, 8.867], [4.191, 0.405, 9.289], [1.906, 10.106, 6.725], [2.13, 1.106, 6.148], [8.558, 1.202, 11.235], [5.07, 1.144, 6.363], [5.334, 5.141, 7.381], [5.082, 9.918, 13.453], [7.698, 7.759, 12.212], [5.203, 0.857, 10.496], [7.834, 5.894, 9.396], [7.746, 10.481, 5.75], [3.649, 1.097, 5.565], [9.071, 6.394, 5.517], [5.204, 4.889, 9.947], [5.009, 3.324, 11.976], [9.815, 1.931, 7.25], [0.899, 1.515, 5.15], [5.534, 0.96, 13.049], [9.45, 4.824, 7.579], [9.256, 0.728, 8.188], [8.181, 7.773, 7.677], [7.981, 8.925, 5.31], [3.239, 5.3, 11.708], [7.289, 2.185, 11.488], [8.751, 1.072, 5.033], [6.202, 7.629, 11.625], [9.689, 4.839, 14.73], [1.174, 3.172, 9.741], [1.756, 8.819, 19.988], [6.992, 9.004, 23.538], [5.179, 7.289, 18.488], [8.742, 6.42, 22.439], [5.24, 1.168, 22.436], [3.487, 4.73, 19.835], [5.24, 6.417, 22.44], [5.223, 3.523, 20.084], [6.918, 4.667, 19.87], [5.965, 9.41, 14.707], [8.683, 2.111, 18.757], [1.778, 3.595, 20.092], [1.739, 10.299, 23.907], [8.751, 0.876, 20.346], [10.495, 5.011, 21.96], [1.851, 6.14, 20.272], [10.491, 9.006, 23.539], [1.74, 6.418, 22.443], [10.488, 10.26, 21.955], [1.643, 0.86, 20.184], [10.466, 3.12, 18.391], [3.489, 10.255, 21.952], [10.491, 3.754, 23.541], [6.992, 2.281, 22.149], [1.738, 2.604, 23.964], [5.212, 6.136, 20.303], [8.974, 7.298, 18.542], [5.318, 8.794, 19.937], [8.601, 6.126, 20.165], [8.742, 7.855, 23.966], [3.514, 8.501, 18.204], [5.24, 10.296, 23.909], [7.026, 9.891, 19.845], [10.492, 7.537, 22.148], [8.707, 3.591, 20.158], [3.5, 3.291, 18.255], [8.739, 10.297, 23.913], [3.529, 9.873, 19.802], [8.742, 1.169, 22.438], [3.491, 9.004, 23.537], [0.014, 9.906, 19.821], [1.741, 7.858, 23.967], [5.281, 2.361, 16.571], [3.582, 0.768, 18.374], [6.993, 10.254, 21.953], [3.49, 7.53, 22.151], [5.416, 7.085, 16.32], [7.091, 8.322, 18.045], [3.522, 5.971, 18.212], [5.261, 1.992, 18.66], [10.49, 2.288, 22.146], [1.828, 2.123, 18.574], [6.362, 5.597, 18.159], [6.992, 7.531, 22.15], [8.738, 5.046, 23.91], [1.796, 7.307, 18.451], [8.769, 8.823, 20.006], [7.012, 0.732, 18.376], [5.241, 2.604, 23.963], [3.487, 5.003, 21.957], [0.03, 4.621, 19.864], [10.105, 0.595, 18.186], [6.988, 5.005, 21.955], [3.49, 2.281, 22.149], [5.239, 5.046, 23.913], [3.49, 3.753, 23.54], [8.742, 2.605, 23.966], [1.738, 1.17, 22.435], [5.275, 0.788, 20.336], [5.241, 7.856, 23.963], [6.991, 3.752, 23.538], [1.741, 5.047, 23.92], [7.02, 3.247, 18.276], [7.142, 8.25, 15.863], [10.245, 2.931, 13.822], [1.691, 7.166, 16.289], [1.486, 2.029, 13.871], [7.933, 6.881, 14.539], [7.153, 4.461, 15.411], [3.47, 6.711, 15.09], [3.518, 10.138, 13.816], [0.061, 8.516, 18.191], [4.038, 4.499, 15.381], [5.623, 4.359, 16.614], [1.393, 10.442, 12.707], [9.412, 1.784, 15.311], [9.757, 1.512, 12.28], [10.442, 7.596, 14.693], [3.41, 1.967, 15.309], [0.864, 9.775, 14.73], [8.931, 9.229, 15.878], [1.604, 1.492, 16.625], [0.107, 5.989, 18.441], [10.345, 0.318, 16.135]]}, "structure_after_r2SCAN": {"cell_angstrom": [10.5, 10.5, 29.0], "elements": "Si O Si Si Si O O O O Si O O Si O O O O O Si O O Si O O Si Si O Si O Si O O O O Si O O Si O Si O O O Si Si O Si Si Si O Si O O O Si O O O O O O O O Si O O O O O Si O O O Hf Hf Hf Hf Hf Hf O Hf O Hf O O O O O Hf Hf O O O O Hf O O O Hf O O O O O Hf O O O O Hf Hf Hf Hf O O O O O O O O Hf O Hf O O O Hf O O O O Hf O O O O Hf O Hf O O Hf O O Zr Zr O O O O La O O O Zr La O O La La O O O O Zr", "tags": "1111011000111011111000110010011000100100011110010011110001100100001101111212212111112121222112222111121212112122121122111121122111221122222212221111111111111111111111", "positions_angstrom": [[8.76, 8.558, 11.589], [8.021, 9.999, 11.522], [8.215, 4.894, 15.15], [2.711, 7.937, 9.186], [8.864, 7.868, 6.192], [0.384, 3.688, 12.242], [1.78, 6.626, 13.135], [5.533, 2.681, 6.529], [7.373, 4.471, 5.889], [2.384, 2.802, 8.745], [5.167, 8.623, 12.127], [9.307, 3.913, 10.131], [4.795, 4.711, 11.452], [10.433, 10.126, 8.42], [3.412, 9.43, 9.311], [8.797, 1.199, 9.634], [9.014, 8.131, 10.042], [3.113, 1.57, 9.504], [7.828, 7.419, 9.209], [9.747, 3.645, 5.24], [7.304, 3.575, 8.333], [9.928, 2.061, 5.62], [5.594, 5.994, 12.079], [8.378, 5.739, 16.549], [4.35, 5.27, 8.649], [6.373, 3.944, 7.04], [2.332, 7.639, 10.758], [0.784, 9.171, 7.408], [3.167, 4.187, 8.53], [2.015, 6.233, 11.597], [0.855, 5.598, 10.65], [6.188, 0.344, 5.51], [8.029, 0.079, 7.356], [1.421, 7.861, 8.094], [0.315, 4.054, 10.71], [2.064, 2.247, 7.282], [4.922, 0.519, 7.863], [5.726, 1.663, 11.773], [10.311, 8.581, 6.271], [8.949, 4.845, 6.022], [3.718, 6.763, 8.729], [6.374, 7.751, 9.942], [10.098, 8.461, 12.433], [8.521, 4.495, 8.876], [4.193, 0.386, 9.294], [1.906, 10.106, 6.725], [2.13, 1.106, 6.148], [8.525, 0.998, 11.215], [5.07, 1.144, 6.363], [5.334, 5.141, 7.381], [5.082, 9.623, 13.436], [7.631, 7.574, 12.193], [5.218, 0.738, 10.509], [7.856, 5.842, 9.402], [7.746, 10.481, 5.75], [3.649, 1.097, 5.565], [9.071, 6.394, 5.517], [5.216, 4.792, 9.907], [5.032, 3.164, 11.948], [9.815, 1.931, 7.25], [0.899, 1.515, 5.15], [5.492, 0.703, 13.068], [9.45, 4.824, 7.579], [9.256, 0.728, 8.188], [8.181, 7.773, 7.677], [7.981, 8.925, 5.31], [3.23, 5.112, 11.623], [7.303, 1.99, 11.612], [8.751, 1.072, 5.033], [6.152, 7.461, 11.566], [9.635, 4.339, 14.606], [1.133, 3.104, 9.688], [1.517, 7.873, 19.863], [6.755, 7.999, 23.401], [4.958, 6.421, 18.327], [8.505, 5.415, 22.302], [5.002, 0.164, 22.3], [3.269, 3.812, 19.66], [5.003, 5.413, 22.303], [5.007, 2.59, 19.906], [6.696, 3.767, 19.731], [5.973, 8.958, 14.606], [8.461, 1.196, 18.694], [1.562, 2.668, 19.963], [1.502, 9.294, 23.771], [8.532, -0.103, 20.218], [10.258, 4.007, 21.823], [1.611, 5.177, 20.114], [10.254, 8.002, 23.402], [1.503, 5.414, 22.307], [10.25, 9.256, 21.818], [1.419, -0.107, 20.065], [10.215, 2.218, 18.305], [3.252, 9.251, 21.816], [10.254, 2.75, 23.404], [6.755, 1.276, 22.012], [1.501, 1.6, 23.827], [4.99, 5.18, 20.139], [8.727, 6.395, 18.445], [5.076, 7.854, 19.803], [8.36, 5.166, 20.039], [8.505, 6.851, 23.829], [3.265, 7.602, 18.07], [5.003, 9.292, 23.772], [6.796, 8.946, 19.702], [10.255, 6.532, 22.012], [8.464, 2.643, 20.087], [3.259, 2.365, 18.083], [8.502, 9.293, 23.776], [3.282, 8.944, 19.66], [8.505, 0.164, 22.302], [3.254, 8.0, 23.4], [-0.229, 8.97, 19.681], [1.503, 6.854, 23.83], [5.236, 1.436, 16.465], [3.342, -0.136, 18.223], [6.756, 9.25, 21.816], [3.253, 6.526, 22.014], [5.218, 6.503, 16.18], [6.894, 7.51, 17.951], [3.3, 5.094, 18.046], [5.03, 1.062, 18.529], [10.253, 1.284, 22.009], [1.59, 1.213, 18.502], [6.2, 4.75, 17.972], [6.754, 6.526, 22.013], [8.5, 4.042, 23.774], [1.538, 6.396, 18.335], [8.54, 7.871, 19.92], [6.791, -0.147, 18.278], [5.004, 1.6, 23.826], [3.25, 3.999, 21.82], [-0.208, 3.698, 19.735], [9.882, -0.291, 18.053], [6.751, 4.0, 21.818], [3.253, 1.277, 22.013], [5.002, 4.041, 23.776], [3.252, 2.748, 23.404], [8.505, 1.601, 23.829], [1.501, 0.166, 22.298], [5.03, -0.168, 20.188], [5.004, 6.851, 23.827], [6.754, 2.748, 23.402], [1.503, 4.043, 23.783], [6.86, 2.387, 18.134], [6.98, 7.589, 15.73], [10.254, 2.458, 13.722], [1.427, 6.313, 16.196], [1.487, 1.558, 13.776], [7.716, 6.236, 14.343], [7.137, 3.706, 15.157], [3.29, 5.826, 15.141], [3.524, 9.809, 13.836], [-0.198, 7.596, 18.086], [4.054, 3.655, 15.373], [5.722, 3.389, 16.461], [1.426, 9.9, 12.705], [9.317, 1.19, 15.027], [9.835, 1.206, 12.116], [10.307, 7.014, 14.587], [3.217, 1.294, 15.393], [0.807, 9.174, 14.738], [8.776, 8.567, 15.723], [1.311, 0.805, 16.542], [-0.166, 5.066, 18.302], [10.12, -0.302, 15.969]]}, "run_times": ["melt and quench of 2 cells with the learned potential PET-MAD, 64 runs (166 atoms): 2,901 to 5,282 s each on 4 vCPUs (AMD EPYC, Intel Xeon).", "r²SCAN relaxation, 128 runs (166 atoms): 140 to 1,942 s each on 16 vCPUs (AMD EPYC, Intel Xeon).", "HSE06 single point, 4 runs (166 atoms): 425 to 568 s each on 16 vCPUs (AMD EPYC)."]}